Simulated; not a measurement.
{"formula": "ScSe", "space_group": "P6_3/mmc", "property": "relaxed structure and formation energy", "method": {"name": "r²SCAN", "program": "dft", "known_error": "On compounds other than oxides and halides in our tests, it missed measured formation enthalpies by 0.06 eV per atom and volumes by 1.6% on average. Its competing phases and elements may have used any of our builds. Put on one zero, their energies agreed within 0.13 meV per atom in nine of ten, but about one magnetic run in fifty ended in another state."}, "notes": ["A learned potential took the relaxation's first steps, and DFT finished it. No distortion of lower symmetry was looked for, except any that an order of spins or orbitals brings, so the crystal may be unstable against one.", "The hull is built from a list of measured and predicted phases of these elements, in the same method. Most of those were relaxed by a learned potential and then loosely by DFT, which in a few left the potential's cell as it was.", "In our tests the cohesive energies of 22 transition metals missed by 0.4 eV per atom on average, and a compound carries its elements' errors in proportion.", "The states at the Fermi level are averaged over about 0.1 eV.", "The formation energy is relative to hcp Sc (ferromagnetic in r²SCAN, unlike the real metal; the moments lower that metal by about 40 meV per Sc atom) and trigonal Se."], "structure": {"cell": {"a": 3.808, "c": 6.577}, "sites": [["Sc", "2a", 0, 0, 0], ["Se", "2c", "1/3", "2/3", 0.25]], "relaxed_in": "r²SCAN", "before_relaxation": {"source": "a calculated one from the Alexandria database", "space_group": "P6_3/mmc", "cell": {"a": 3.785, "c": 6.692}, "sites": [["Sc", "2a", 0, 0, 0], ["Se", "2c", "1/3", "2/3", 0.25]]}}, "values": {"formation_energy_eV_per_atom": -1.81, "energy_above_hull_meV_per_atom": 26, "cohesive_energy_eV_per_atom": 5.09, "band_gap_eV": 0.0, "states_at_fermi_level_per_eV_per_atom": 0.58, "unenhanced_sommerfeld_coefficient_mJ_per_K2_per_mol_of_atoms": 1.38, "density_g_per_cm3": 4.98, "volume_Å3_per_atom": 20.65, "magnetic_order": "none", "dimensions_of_bonding": 3, "is_polar": false, "nearest_neighbours_Å": {"Sc–Se": 2.75}, "neighbours": {"Sc": "6 Se at 2.75 Å and 2 Sc at 3.29 Å [ScSe₆ octahedron]", "Se": "6 Sc at 2.75 Å"}, "lowest_mixture_of_other_formulas": [{"formula": "Sc5Se6", "space_group": "C2/m", "share_of_atoms": 0.688, "formation_energy_eV_per_atom": -1.941, "structure_is_from": "Alexandria"}, {"formula": "Sc3Se2", "space_group": "Pnma", "share_of_atoms": 0.312, "formation_energy_eV_per_atom": -1.449, "structure_is_from": "Alexandria"}], "energy_above_that_mixture_meV_per_atom": -23}, "measured": ["Measured on ScSe (Fm-3m): volume 20.09 Å³/atom (diffraction)."], "notes_on_the_results": {"notes": ["Through its 6 Se, Sc shares faces with 2 Sc, edges with 6 Sc, and corners with 12 Sc (Sc–Se–Sc 133°).", "The crystal lies 26 meV per atom above another structure of this formula, one built by analogy with a form of ScTe, in space group P6_3/mmc too but with its atoms arranged differently. That structure has a formation energy of −1.836 eV per atom and 20.4 Å³ per atom, and is listed with 8 atoms in its primitive cell. On its own mesh of k-points, that structure's gap is zero in r²SCAN.", "Another structure of this formula, a measured one (COD 1537916) in space group Fm-3m, lies 8 meV per atom above the crystal.", "The relaxed crystal is itself among the listed phases, one built by analogy with a form of ScTe.", "No lower state came from starting with parallel or opposed spins."]}, "run_times": {"relaxation_and_ground_state": ["The learned potential PET-MAD, first guess at the structure, which DFT may not use (4 atoms): 12 s on 4 vCPUs (Intel Xeon).", "r²SCAN single point, 11 runs: from 5 s (4 atoms, 144 k-points, spin-polarised) to 19 s (8 atoms, 300 k-points, spin-polarised, light settings) on 4 vCPUs (AMD EPYC), summing to 1.8 min.", "r²SCAN relaxation (4 atoms, 600 k-points, 5 steps): 10 s on 4 vCPUs (AMD EPYC).", "r²SCAN relaxation (4 atoms, 2,890 k-points, 7 steps): 14 s on 16 vCPUs (AMD EPYC).", "r²SCAN single point with band energies (4 atoms, 600 k-points, bands at 218 k-points): 10 s on 4 vCPUs (AMD EPYC).", "Together these used 13 vCPU-minutes."]}}